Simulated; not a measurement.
{"formula": "BiIrS", "space_group": "P2_13", "property": "point defect", "of": {"defect": "interstitial H"}, "method": {"name": "HSE06 supercell at one k-point, with the atoms held where r²SCAN left them after a search in PBEsol, and corrected for its size", "program": "VASP 6.6.1, with our DFT code for the band gap and the permittivities, our DFT code for the step to the valence-band top, and pydefect 0.10.1 for the correction", "known_error": "Hydrogen's levels were 0.09 eV from measured ones on average in eight semiconductors. Any check of this hybrid's levels against measurement, here or in the notes, used r²SCAN's step from the supercell's highest filled level to the valence-band top. None was repeated with the hybrid's own step, which is used here. That step is calculated in our DFT code, and is taken to be the same in VASP."}, "notes": ["Only its likeliest places were calculated, so a lower one may have been missed. Only the nearest neighbours are listed, so longer bonds may be left out.", "The remaining notes are on the crystal's structure and ground state.", "Without spin–orbit coupling, the gap in r²SCAN of a compound of Pb, Bi or Po can be far wider than the real one, as it is in PbTe and Bi₂Te₃.", "With spin–orbit coupling a gap in r²SCAN is usually too narrow, so it needn't be nearer the real one than the gap without."], "caution": "Some of these results are doubtful; see the notes after them.", "values": {"host_band_gap_eV": 1.4, "stable_charges": [1, -1], "further_charges_may_be_stable": true, "transition_levels": [{"charges": "+1/-1", "above_valence_band_eV": 1.24, "below_conduction_band_eV": 0.16}]}, "structure": {"cell": {"a": 6.185}, "sites": [["Bi", "4a", 0.3711, 0.3711, 0.3711], ["Ir", "4a", 0.0217, 0.0217, 0.0217], ["S", "4a", 0.6175, 0.6175, 0.6175]], "relaxed_in": "r²SCAN", "starting_structure": "a calculated one from the Materials Project"}, "ground_state": {"method": "r²SCAN", "program": "our DFT code", "energy_above_hull_meV_per_atom": 0, "magnetic_order": "none"}, "notes_on_the_results": {"notes": ["Charges from +1 to −1 were calculated, in a supercell of 48 atoms whose images lie 10.7 Å apart. There, at one mean-value k-point, away from Γ, VASP relaxed 13 defect structures with PBEsol, and then, with r²SCAN, the best at each charge that the defect held. A relaxation stops, often at its first step in the second functional, once it is predicted to gain under 4 meV more in the first or 8 meV in the second, and that gain is counted. One that runs out of steps may have up to 50 meV left. The size correction (after Kumagai and Oba) uses a static permittivity of 26.", "VASP then ran HSE06 on four of the defect's structures and on the perfect cell, with the atoms held. Those are the states that were stable in r²SCAN or might become so, and the hybrid hasn't tested any other charge. The valence-band top is the perfect cell's highest level, moved by HSE06's own step from its k-point to the true top, and the gap of 1.4 eV is HSE06's by our DFT code. These values leave out spin–orbit coupling, which narrows the ground state's gap by 0.18 eV. The step from the perfect cell's highest filled level to the valence-band top is 0.31 eV, by two HSE06 runs in our DFT code on r²SCAN's structures: the perfect supercell at its one k-point, and the crystal's own cell on a k-mesh. Having only one k-point shifts that level, usually downwards through the exact exchange, and counting the step from it cancels that error.", "As the Fermi level rises through the gap, the defect's charge goes from +1 to −1. (+1/−1) lies 1.24 eV above the valence-band top and 0.16 eV below the conduction-band bottom. It takes more than one electron at once (negative U), and there the charge 0 lies 0.15 eV higher by a hydrogen-like estimate.", "Counting from the valence-band top, the study from r²SCAN's energies, in the same gap, has (+1/0) shallow, about 0.011 eV from the conduction-band bottom by a hydrogen-like model.", "At a charge of +1, it has 1 Ir at 1.57 Å. At a charge of −1, it has 1 S at 1.39 Å.", "A charge of 0 came out stable in r²SCAN, and here its energy is only an estimate, so the level that skips it may be false."]}, "run_times": {"this_property": ["Our DFT code, r²SCAN single point (12 atoms, 54 k-points): 10 s on 4 vCPUs (AMD EPYC).", "Our DFT code, HSE06 single point with band energies (12 atoms, 54 k-points, bands at 4 k-points): 89 s on 16 vCPUs (AMD EPYC).", "Our DFT code, r²SCAN single point with band energies (12 atoms, 5×5×5 k-mesh, bands at 4 k-points): 10 s on 4 vCPUs (AMD EPYC).", "Our DFT code, r²SCAN DFPT Γ-point phonons, permittivity and Born charges with their ground state (12 atoms, 5×5×5 k-mesh, further k-points of its own for the field's response): 46 s on 16 vCPUs (AMD EPYC).", "pydefect, finite-size charge corrections, 15 runs: 2 to 3 s each on 4 vCPUs, summing to 31 s.", "Our DFT code, HSE06 single point of the perfect supercell for the step to the valence-band top (48 atoms, 1 k-point): 77 s on 16 vCPUs (Intel Xeon).", "Our DFT code, HSE06 single point with band edges for the step to the valence-band top (12 atoms, 64 k-points): 84 s on 16 vCPUs (Intel Xeon).", "Its runs, timed or not, include those on the perfect crystal, and the semilocal search for the defect's structures."]}}